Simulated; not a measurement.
{"formula": "LaZnAl3", "space_group": "I4mm", "property": "plasma frequency and Fermi velocity", "method": {"name": "r²SCAN", "program": "The DFT code and BoltzTraP2 26.3.1", "known_error": "In our tests on 28 metals, its plasma frequencies missed the measured ones by 13% in the median and were mostly too high, most of all in the magnets Fe and FeSn, at 1.7 and 2.6 times the measured."}, "notes": ["BoltzTraP2 interpolated the bands from 3344 irreducible k-points. The sums over the Fermi surface are at 300 K, without spin–orbit coupling. The plasma frequency is Drude's, unscreened. All electrons are taken to have one mean free path λ, which isn't calculated. Correlations that make electrons heavier are left out."], "structure": {"cell": {"a": 4.31, "c": 10.945}, "sites": [["La", "2a", 0, 0, 0], ["Zn", "2a", 0, 0, 0.3834], ["Al", "2a", 0, 0, 0.6101], ["Al", "4b", 0, 0.5, 0.2535]], "relaxed_in": "r²SCAN", "starting_structure": "a calculated one from the Alexandria database"}, "values": {"plasma_frequency_eV": 3.29, "rms_fermi_velocity_1e5_m_per_s": 5.66, "resistivity_times_mean_free_path_1e-16_ohm_m2": 27.1, "lowest_plasma_frequency_eV": 3.05, "highest_plasma_frequency_eV": 3.41, "resistivity_times_mean_free_path_along_best_axis_1e-16_ohm_m2": 25.9, "resistivity_times_mean_free_path_along_worst_axis_1e-16_ohm_m2": 29.8}, "ground_state": {"method": "r²SCAN", "program": "dft", "energy_above_hull_meV_per_atom": 0, "magnetic_order": "none"}, "notes_on_the_results": {"notes": ["The plasma frequency is 3.41 eV in the ab plane and 3.05 along c, with a root mean square of 3.29. On their own k-mesh, these sums have 0.26 states per eV and atom at the Fermi level.", "The resistivity times λ is 25.9 × 10⁻¹⁶ Ω m² in the ab plane and 29.8 along c, with a harmonic mean of 27.1."]}, "run_times": {"this_property": ["r²SCAN single point with band energies, 6 runs (5 atoms, 512 k-points): from 11 s (bands at 89 k-points) to 38 s (bands at 320 k-points) on 4 vCPUs (AMD EPYC), summing to 2.4 min.", "r²SCAN single point with band energies, 3 runs (5 atoms, 512 k-points): from 12 s (bands at 444 k-points) to 32 s (bands at 3,344 k-points) on 16 vCPUs (AMD EPYC), summing to 59 s.", "BoltzTraP2, band interpolation and Boltzmann transport, 4 runs (5 atoms): from 6 s (3 bands, 89 irreducible k-points) to 18 s (4 bands, 1,224 irreducible k-points) on 4 vCPUs (AMD EPYC), summing to 44 s.", "BoltzTraP2, band interpolation and Boltzmann transport (5 atoms, 4 bands, 3,344 irreducible k-points): 60 s on 32 vCPUs (AMD EPYC).", "Together these used 60 vCPU-minutes."]}}